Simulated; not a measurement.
{"material": "amorphous SiO₂/largely crystalline HfO₂ with an oxide layer of 75% P and 25% Nb", "family": "dipole layers between amorphous silica and largely crystalline hafnia", "design": {"dopant": "Nb", "codopant": "P", "share": 75}, "added_cations_1e14_per_cm2": {"Nb": 1.81, "P": 5.44}, "method": "Learned potentials made this structure. NEP89 quenched the two films, and PET-MAD relaxed them, and then, with every mass set to 25 u, melted the middle of the stack at 5000 K, held it at 3200 K for 4.5 ps, cooled it to 1400 K in 9 ps and then to 100 K, and relaxed it. r²SCAN at 500 eV (PAW, Γ point, dipole correction) then relaxed it for up to 12 steps, towards 0.12 eV/Å. Atoms tagged 0 stayed where the potentials put them, and those tagged 2 moved as one body. The undoped stacks' and crystalline oxides' values were calculated beforehand in the DFT code, with the same PAW files. A threshold shift is the vacuum step of a blank, which is the same stack with a layer of HfO₂, less this stack's. Each film's order is measured by the strongest Bragg peak of its outermost 12 cations, which is 1 in a perfect crystal. With only that many atoms, even a glass has a sizeable peak by chance. They are mostly atoms that are held during the melt, so either film can be less ordered nearer the layer. A cell counts only if a chain of bonds to oxygen joins the silica to the hafnia. By our own rule, a bond is within 1.25 times the sum of two covalent radii, or 3.1 Å for Ag, Cd, Hg, Tl, Pb, Bi and Po. This test wasn't applied to the blank's cells, or to those of the check against measurements. In trials with P alone, no chain of bonds joined the silica to the hafnia in 3 of 16 cells. The shift of such a cell is that of two separate faces with the oxide between them, and not of a bonded gate stack.", "check_against_measurements": "This method missed its check: for six elements, differences between mean shifts were 0.32 V off, where 0.25 was allowed and predicting no change gives 0.44. That supports a large change's direction, and not its size. The other quantities are unchecked. No measured shift was compared for Nb. No measured shift was compared for P.", "limits": "There is no silicon channel, gate metal or fixed charge, and the layer was put at the interface by hand. The potentials have no explicit long-range electrostatics. PET-MAD's energies favour large dipoles more than r²SCAN's do, so it probably exaggerates differences between layers. The slab's free faces can set its gap. The melt's height is fixed by an assumed volume for each oxide, which the added thickness mostly repeats.", "zero_of_the_shifts": "The blank only adds HfO₂ to HfO₂, which should shift nothing, yet its vacuum step lies 0.26 ± 0.05 V from that of the stack with no layer, for an unknown cause. So the zero of these shifts is unsure by about that much, and those from the blank were mostly more negative than the measured ones.", "threshold_shift_of_all_cells_V": {"mean": -0.595, "standard_error": 0.086, "cells": 114, "mean_from_the_stack_with_no_layer": -0.318}, "r2SCAN": {"vacuum_step_hafnia_less_silica_eV": 0.285, "slab_gap_eV": 2.797, "highest_filled_state_shares": {"O": 0.94, "Si": 0.0, "Hf": 0.06, "P": 0.0, "Nb": 0.0}, "lowest_empty_state_shares": {"O": 0.32, "Si": 0.02, "Hf": 0.0, "P": 0.01, "Nb": 0.65}, "threshold_shift_V": -1.019, "largest_force_left_eV_per_angstrom": 0.111, "dopants": {"Nb": {"effective_coordination_number": 3.89, "oxygen_bond_angstrom": 1.882, "share_of_its_oxygens_on_Si": 0.2, "share_of_its_oxygens_on_Hf": 0.2}, "P": {"effective_coordination_number": 3.91, "oxygen_bond_angstrom": 1.535, "share_of_its_oxygens_on_Si": 0.26, "share_of_its_oxygens_on_Hf": 0.43}}, "strongest_Bragg_peak_of_the_outermost": {"Hf": 1.0, "Si": 0.56}, "fewest_bonds_to_cut_to_part_the_films": 6, "Si_O_Si_bridges": 44, "oxygens_on_one_Si": 8, "O_O_bonds": 0}, "structure_from_the_learned_potentials": {"cell_angstrom": [10.5, 10.5, 30.0], "elements": "O O Si O O O O O O O Si O O O Si Si O O Si Si O O Si Si O O Si O Si Si O Si Si Si Si Si O Si Si O Si O Si O O O O O Si O O O O O O Si O O O O O O O Si O O Si O O O O O O Hf Hf Hf O O O Hf O O O O O Hf O O O Hf Hf Hf O O O Hf O O O O O Hf O O O O O O O Hf O O O O Hf O Hf O O Hf Hf O O O Hf O O O O O Hf O Hf Hf Hf Hf O Hf O O O Hf O Hf O O O O P O P P O O O O O O Nb P O O P O P O O O O Nb O O", "tags": "1010001011010010111101101000001110001111111110101111000010000010000101112211222121112211111212222121121221212212111112122111222222211112111222211111111111111111111111111111", "positions_angstrom": [[8.742, 8.842, 10.024], [10.096, 2.97, 6.045], [0.423, 8.331, 13.442], [10.276, 7.886, 8.168], [8.275, 9.634, 7.525], [0.673, 5.413, 7.286], [5.995, 4.378, 11.638], [6.567, 9.819, 5.38], [1.089, 6.316, 9.73], [8.706, 2.844, 12.492], [7.968, 6.648, 6.394], [7.615, 4.487, 14.305], [10.433, 0.871, 7.589], [6.603, 4.826, 8.386], [7.414, 6.05, 14.047], [10.237, 1.318, 6.035], [4.848, 9.82, 16.18], [6.192, 0.888, 17.756], [7.969, 1.955, 11.343], [2.026, 5.282, 10.522], [8.426, 7.992, 5.538], [3.966, 2.598, 11.14], [5.287, 2.941, 12.027], [3.906, 7.888, 7.944], [3.407, 6.018, 10.914], [9.047, 0.356, 5.41], [1.273, 0.52, 8.42], [5.052, 3.951, 6.564], [8.095, 9.594, 5.912], [8.754, 8.41, 8.476], [4.721, 3.095, 13.558], [4.332, 7.327, 10.831], [3.198, 2.653, 9.708], [2.573, 0.771, 5.88], [4.541, 2.48, 7.015], [5.128, 10.182, 6.045], [1.957, 8.888, 13.632], [8.859, 3.496, 13.957], [9.83, 9.844, 10.74], [7.693, 6.349, 12.504], [6.894, 5.689, 11.246], [4.16, 10.122, 13.669], [1.001, 5.139, 13.373], [2.438, 4.065, 9.56], [1.242, 4.742, 11.82], [2.347, 10.496, 7.316], [6.429, 1.778, 11.886], [4.578, 6.407, 7.795], [8.022, 4.114, 9.13], [8.135, 5.271, 10.276], [5.876, 6.857, 10.766], [7.751, 2.717, 9.91], [7.896, 7.128, 7.963], [5.435, 1.147, 6.727], [3.135, 2.264, 6.219], [9.962, 4.317, 7.007], [8.926, 0.654, 11.141], [4.354, 2.448, 8.622], [2.32, 7.533, 7.705], [6.473, 6.124, 6.037], [8.878, 5.3, 6.284], [1.109, 0.936, 5.2], [4.063, 8.279, 9.535], [0.96, 6.769, 8.18], [9.624, 3.639, 8.454], [4.681, 8.892, 6.93], [5.628, 5.337, 7.187], [2.042, 1.582, 9.37], [3.78, 10.468, 5.121], [10.347, 9.089, 12.118], [10.247, 4.316, 13.979], [0.558, 10.131, 9.683], [5.915, 5.793, 22.868], [7.17, 2.291, 24.45], [8.714, 4.269, 19.429], [6.294, 2.232, 20.805], [8.638, 5.795, 23.055], [5.916, 2.292, 22.868], [5.878, 0.542, 24.825], [3.538, 7.485, 19.47], [5.876, 7.548, 24.824], [1.352, 10.169, 17.059], [10.132, 5.823, 19.225], [3.806, 7.72, 14.721], [0.623, 4.044, 24.816], [9.754, 7.543, 23.343], [0.269, 1.505, 19.035], [10.019, 0.384, 21.148], [7.272, 4.202, 20.914], [8.886, 0.592, 19.377], [1.72, 1.65, 17.508], [7.172, 9.29, 24.45], [7.41, 0.455, 20.886], [3.39, 2.294, 23.064], [5.918, 9.288, 22.866], [9.753, 4.043, 23.342], [0.624, 0.543, 24.817], [7.361, 7.687, 20.874], [8.64, 9.292, 23.056], [2.156, 7.784, 17.66], [7.984, 2.345, 19.527], [4.502, 7.546, 23.354], [5.842, 6.447, 14.26], [8.32, 7.542, 24.873], [3.065, 4.044, 24.876], [4.762, 7.639, 21.19], [5.877, 4.046, 24.825], [2.121, 4.092, 21.178], [8.317, 4.043, 24.868], [1.915, 9.292, 24.45], [10.054, 3.937, 21.028], [0.623, 7.543, 24.817], [7.626, 5.966, 19.102], [2.367, 4.751, 14.157], [6.263, 5.959, 20.739], [5.155, 2.754, 18.999], [1.105, 2.305, 20.764], [0.666, 5.787, 22.86], [4.818, 3.951, 21.274], [1.916, 5.791, 24.448], [7.172, 5.793, 24.45], [4.85, 5.842, 19.306], [4.968, 0.578, 21.179], [7.878, 9.335, 18.911], [9.753, 0.544, 23.344], [3.388, 9.296, 23.064], [3.064, 0.544, 24.879], [3.389, 5.795, 23.062], [0.663, 2.291, 22.862], [8.319, 0.542, 24.871], [4.504, 0.544, 23.355], [2.116, 0.692, 21.229], [8.91, 7.546, 19.398], [1.161, 9.522, 20.909], [6.147, 9.389, 20.719], [4.504, 4.046, 23.353], [2.399, 5.77, 19.295], [3.581, 4.202, 19.741], [2.619, 2.548, 15.75], [0.665, 9.289, 22.862], [8.636, 2.292, 23.056], [1.917, 2.293, 24.448], [3.062, 7.544, 24.877], [0.94, 5.839, 20.746], [3.93, 8.088, 12.229], [3.727, 1.17, 17.653], [0.261, 2.58, 16.488], [7.726, 9.135, 15.91], [3.52, 8.831, 13.545], [8.369, 6.885, 15.019], [5.037, 1.915, 17.668], [9.245, 2.425, 16.655], [8.736, 2.398, 15.152], [0.216, 9.016, 18.994], [8.867, 1.095, 17.271], [8.728, 3.664, 17.388], [2.548, 9.554, 19.226], [9.417, 7.706, 17.113], [3.757, 3.696, 15.062], [1.551, 9.086, 18.107], [5.218, 8.834, 18.88], [0.575, 6.724, 13.384], [4.868, 6.797, 15.432], [10.014, 7.553, 21.156], [8.892, 8.152, 15.793], [9.989, 8.701, 14.774], [4.206, 5.5, 15.871], [2.305, 2.846, 19.005], [5.108, 2.916, 16.489], [6.11, 9.397, 17.214], [5.622, 7.397, 16.574], [2.088, 7.633, 20.91]]}, "structure_after_r2SCAN": {"cell_angstrom": [10.5, 10.5, 30.0], "elements": "O O Si O O O O O O O Si O O O Si Si O O Si Si O O Si Si O O Si O Si Si O Si Si Si Si Si O Si Si O Si O Si O O O O O Si O O O O O O Si O O O O O O O Si O O Si O O O O O O Hf Hf Hf O O O Hf O O O O O Hf O O O Hf Hf Hf O O O Hf O O O O O Hf O O O O O O O Hf O O O O Hf O Hf O O Hf Hf O O O Hf O O O O O Hf O Hf Hf Hf Hf O Hf O O O Hf O Hf O O O O P O P P O O O O O O Nb P O O P O P O O O O Nb O O", "tags": "1010001011010010111101101000001110001111111110101111000010000010000101112211222121112211111212222121121221212212111112122111222222211112111222211111111111111111111111111111", "positions_angstrom": [[8.735, 8.882, 10.007], [10.096, 2.97, 6.045], [0.599, 8.454, 13.295], [10.276, 7.886, 8.168], [8.275, 9.634, 7.525], [0.673, 5.413, 7.286], [6.056, 4.457, 11.451], [6.567, 9.819, 5.38], [1.108, 6.327, 9.72], [8.793, 3.011, 12.331], [7.968, 6.648, 6.394], [7.756, 4.674, 14.163], [10.433, 0.871, 7.589], [6.603, 4.826, 8.386], [7.532, 6.235, 13.918], [10.237, 1.318, 6.035], [5.211, 10.228, 15.836], [6.511, 1.3, 17.469], [8.01, 2.033, 11.294], [2.108, 5.317, 10.47], [8.426, 7.992, 5.538], [4.0, 2.652, 11.112], [5.352, 3.05, 11.934], [3.906, 7.888, 7.944], [3.466, 6.1, 10.843], [9.047, 0.356, 5.41], [1.273, 0.52, 8.42], [5.052, 3.951, 6.564], [8.095, 9.594, 5.912], [8.754, 8.41, 8.476], [4.858, 3.359, 13.444], [4.414, 7.391, 10.761], [3.202, 2.677, 9.7], [2.573, 0.771, 5.88], [4.541, 2.48, 7.015], [5.128, 10.182, 6.045], [2.122, 9.022, 13.423], [8.988, 3.678, 13.792], [9.829, 9.9, 10.694], [7.72, 6.492, 12.352], [6.958, 5.773, 11.116], [4.252, 10.357, 13.369], [1.145, 5.29, 13.271], [2.499, 4.109, 9.486], [1.374, 4.737, 11.764], [2.347, 10.496, 7.316], [6.485, 1.874, 11.867], [4.578, 6.407, 7.795], [8.038, 4.126, 9.102], [8.223, 5.315, 10.189], [5.945, 6.917, 10.577], [7.735, 2.726, 9.838], [7.896, 7.128, 7.963], [5.435, 1.147, 6.727], [3.135, 2.264, 6.219], [9.962, 4.317, 7.007], [8.947, 0.72, 11.088], [4.354, 2.448, 8.622], [2.32, 7.533, 7.705], [6.473, 6.124, 6.037], [8.878, 5.3, 6.284], [1.109, 0.936, 5.2], [4.074, 8.354, 9.494], [0.96, 6.769, 8.18], [9.624, 3.639, 8.454], [4.681, 8.892, 6.93], [5.628, 5.337, 7.187], [2.037, 1.609, 9.354], [3.78, 10.468, 5.121], [10.413, 9.184, 12.029], [10.371, 4.494, 13.852], [0.567, 10.13, 9.641], [6.308, 6.216, 22.57], [7.563, 2.714, 24.152], [9.07, 4.639, 19.151], [6.656, 2.624, 20.529], [9.031, 6.218, 22.757], [6.309, 2.714, 22.57], [6.271, 0.965, 24.527], [3.884, 7.893, 19.18], [6.269, 7.97, 24.526], [1.649, 10.517, 16.729], [10.466, 6.212, 18.956], [4.011, 8.05, 14.629], [1.016, 4.466, 24.518], [10.148, 7.966, 23.045], [0.594, 1.903, 18.76], [10.398, 0.789, 20.867], [7.665, 4.588, 20.643], [9.215, 0.954, 19.15], [2.017, 1.98, 17.27], [7.565, 9.712, 24.152], [7.78, 0.844, 20.655], [3.784, 2.717, 22.766], [6.312, 9.711, 22.568], [10.146, 4.466, 23.044], [1.017, 0.965, 24.519], [7.707, 8.056, 20.6], [9.033, 9.715, 22.758], [2.461, 8.151, 17.347], [8.324, 2.716, 19.255], [4.895, 7.969, 23.056], [5.964, 6.611, 14.197], [8.713, 7.964, 24.575], [3.458, 4.466, 24.578], [5.123, 8.053, 20.883], [6.27, 4.468, 24.527], [2.506, 4.501, 20.894], [8.71, 4.466, 24.57], [2.308, 9.715, 24.152], [10.435, 4.338, 20.726], [1.016, 7.966, 24.519], [7.959, 6.318, 18.818], [2.536, 5.07, 14.048], [6.602, 6.321, 20.446], [5.476, 3.138, 18.74], [1.476, 2.727, 20.478], [1.059, 6.21, 22.562], [5.207, 4.403, 20.961], [2.309, 6.214, 24.15], [7.565, 6.216, 24.151], [5.188, 6.252, 19.008], [5.339, 0.989, 20.869], [8.164, 9.719, 18.667], [10.146, 0.967, 23.046], [3.781, 9.718, 22.766], [3.457, 0.966, 24.581], [3.782, 6.218, 22.764], [1.056, 2.714, 22.564], [8.712, 0.964, 24.573], [4.897, 0.967, 23.057], [2.488, 1.107, 20.883], [9.222, 7.914, 19.142], [1.519, 9.933, 20.603], [6.513, 9.78, 20.433], [4.898, 4.468, 23.055], [2.739, 6.181, 19.004], [3.92, 4.615, 19.448], [2.893, 2.849, 15.536], [1.058, 9.711, 22.564], [9.029, 2.715, 22.758], [2.31, 2.715, 24.15], [3.456, 7.966, 24.579], [1.299, 6.252, 20.451], [4.136, 8.157, 12.162], [4.046, 1.52, 17.412], [0.539, 2.748, 16.133], [7.974, 9.399, 15.634], [3.684, 9.029, 13.383], [8.533, 7.112, 14.803], [5.334, 2.296, 17.428], [9.538, 2.657, 16.409], [8.906, 2.561, 14.956], [0.524, 9.388, 18.678], [9.16, 1.348, 17.062], [9.102, 3.941, 17.111], [2.854, 9.958, 18.883], [9.577, 7.93, 16.918], [3.982, 4.064, 14.937], [1.853, 9.451, 17.79], [5.515, 9.274, 18.593], [0.709, 6.861, 13.164], [5.037, 7.107, 15.363], [10.391, 7.972, 20.86], [9.084, 8.362, 15.588], [10.24, 8.857, 14.638], [4.304, 5.871, 15.858], [2.624, 3.288, 18.668], [5.378, 3.326, 16.266], [6.411, 9.818, 16.948], [5.835, 7.76, 16.432], [2.454, 8.052, 20.614]]}, "notes_on_the_results": {"note": "This is one small cell. Its step scatters from cell to cell by 0.6 to 1.2 V, depending on the layer, so only the mean of many is a prediction. A state's shares are as the DFT code divides it among the atoms, and another division would give other shares. In 30 of the 114 cells in the mean, cutting 3 bonds or fewer would part the two films. The other 84 have a mean shift of −0.62 ± 0.10 V."}, "run_times": ["melt and quench of 2 cells with the learned potential PET-MAD, 64 runs (172 atoms): 2,128 to 6,033 s each on 4 vCPUs (AMD EPYC, Intel Xeon).", "r²SCAN relaxation, 127 runs (172 atoms): 105 to 955 s each on 16 vCPUs (AMD EPYC, Intel Xeon).", "HSE06 single point, 3 runs (172 atoms): 422 to 523 s each on 16 vCPUs (AMD EPYC, Intel Xeon)."]}